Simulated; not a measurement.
{"formula": "CsK2LaV2O8", "space_group": "P2_1/m", "property": "band gap", "method": {"name": "HSE06, without phonons or spin–orbit coupling, but for the values that name the coupling", "program": "dft"}, "notes": ["HSE06's band edges were sought on its k-mesh, at points where the ground state's bands lie at or near their edges, and where its own levels pointed to a narrower gap. So a place that symmetry doesn't fix is usually taken from those bands, and is only rough.", "Coordinates of k are in the reciprocal axes of the conventional cell."], "structure": {"cell": {"a": 7.834, "b": 6.02, "c": 10.074, "beta": 91.5}, "sites": [["Cs", "2e", 0.1199, 0.25, 0.4058], ["K", "2e", 0.6932, 0.25, 0.0833], ["K", "2e", 0.994, 0.25, 0.8114], ["La", "2e", 0.4949, 0.25, 0.7119], ["V", "2e", 0.2598, 0.25, 0.0805], ["V", "2e", 0.685, 0.25, 0.4246], ["O", "2e", 0.0453, 0.25, 0.0858], ["O", "2e", 0.3214, 0.25, 0.9184], ["O", "2e", 0.4748, 0.25, 0.4551], ["O", "2e", 0.7779, 0.25, 0.5808], ["O", "4f", 0.2614, 0.5173, 0.6643], ["O", "4f", 0.3386, 0.014, 0.1582]], "relaxed_in": "r²SCAN", "starting_structure": "a calculated one from the Materials Project"}, "values": {"band_gap_eV": 5.33, "gap_type": "indirect, but nearly direct", "valence_top_at": "Γ", "conduction_bottom_at": "near k = (0.04, 0.1, −0.5)", "least_direct_gap_eV": 5.35, "least_direct_gap_at": "zone-boundary point k = (0, 0, 0.5)", "band_gap_with_spin_orbit_eV": 5.33}, "ground_state": {"method": "r²SCAN", "program": "dft", "energy_above_hull_meV_per_atom": 0, "band_gap_eV": 4.14, "magnetic_order": "none"}, "notes_on_the_results": {"notes": ["Spin–orbit coupling doesn't change the gap in r²SCAN on this structure, and so is taken not to change HSE06's."], "on_the_method": {"known_error": "In our tests on 35 oxides of early transition metals to which it gave over 4 eV, HSE06's gap was always wider than the measured one, mostly an edge of absorption, by 1.0 eV on average."}}, "run_times": {"this_property": ["HSE06 single point with band energies (28 atoms, 12 k-points, bands at 8 k-points): 62 s on 16 vCPUs (Intel Xeon).", "r²SCAN+SOC single point with band energies (28 atoms, 24 k-points, with a search for the band edges over many further k-points): 40 s on 16 vCPUs (Intel Xeon).", "Together these used 27 vCPU-minutes.", "Of these, the runs added for a study of the band edges with spin–orbit coupling (methods run: r²SCAN+SOC) used 11 vCPU-minutes.", "A calculation may also rest on runs that weren't added for it."]}}